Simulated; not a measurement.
{"series": "Ions by the loss of L from GaL (L neutral), in the gas", "what_changes": "the ligand L", "about": "These values are gathered from the members' own records, and the series may have further members that aren't given here. A pair of members is compared in the methods that have both. The methods disagree on it if two put it in opposite orders, each by more than any stated margin, and it's otherwise too close to tell if one is within that margin. Signs are counted likewise. A percentage is null where the mean size is within the margin. Agreement between methods doesn't show that they're right.", "quantities": [{"quantity": "the threshold at 0 K of dissociative ionisation, in eV", "methods_and_checks": ["A threshold is the least energy that an electron has to bring for the parts at rest, with no barrier or resonance calculated, and a negative one means that the step gives out energy. Single points in PySCF, in a triple-zeta basis with diffuse functions (quadruple zeta for CCSD(T)), on ωB97X-D3(BJ) structures, with a shared spin–orbit shift and, unless the value is vertical, zero-point energy. A member may never have been made. Each ion has the lowest form that any start reached. Other isomers weren't searched for, and may lie lower. The check that follows covers only the members that are marked as within it. On 16 measured thresholds of dissociative ionisation (of halomethanes, three hydrides and three carbonyls), ωB97M-V is off by a mean of 0.25 eV (2.1%), which passes the limit of 3% that was set beforehand, as do its trends."], "members": [{"member": "e⁻ + Ga(PH3) → Ga⁺ + PH3 + 2 e⁻ (L = PH3, phosphine)", "ωB97M-V": 6.05, "PBE0-D3(BJ)": 6.37, "r²SCAN-D4": 6.54, "B2GP-PLYP-D3(BJ)": 6.2, "CCSD(T)": 6.13}, {"member": "e⁻ + Ga(AsH3) → Ga⁺ + AsH3 + 2 e⁻ (L = AsH3, arsine)", "ωB97M-V": 6.0, "PBE0-D3(BJ)": 6.29, "r²SCAN-D4": 6.43, "B2GP-PLYP-D3(BJ)": 6.16, "CCSD(T)": 6.07}, {"member": "e⁻ + Ga(NH3) → Ga⁺ + NH3 + 2 e⁻ (L = NH3, ammine)", "ωB97M-V": 6.23, "PBE0-D3(BJ)": 6.44, "r²SCAN-D4": 6.59, "B2GP-PLYP-D3(BJ)": 6.3, "CCSD(T)": 6.29}, {"member": "e⁻ + Ga(NMe3) → Ga⁺ + NMe3 + 2 e⁻ (L = NMe3, trimethylamine)", "ωB97M-V": 6.35, "PBE0-D3(BJ)": 6.59, "r²SCAN-D4": 6.74, "B2GP-PLYP-D3(BJ)": 6.51, "CCSD(T)": 6.48}, {"member": "e⁻ + Ga(OH2) → Ga⁺ + H2O + 2 e⁻ (L = OH2, aqua)", "ωB97M-V": 6.09, "PBE0-D3(BJ)": 6.25, "r²SCAN-D4": 6.4, "B2GP-PLYP-D3(BJ)": 6.14, "CCSD(T)": 6.13}], "agreement": {"margin": 0.05, "all methods": {"on_each_member's_sign": {"agree": 5, "disagree": 0}, "on_each_pair's_order": {"agree": 6, "disagree": 0, "too_close_to_tell": 4}}, "PBE0-D3(BJ) against ωB97M-V": {"on_each_member's_sign": {"agree": 5, "disagree": 0}, "on_each_pair's_order": {"agree": 7, "disagree": 0, "too_close_to_tell": 3}, "mean_difference": 0.244, "mean_absolute_difference_as_percent_of_the_mean_size": 4.0, "mean_absolute_difference_in_changes_between_members_as_percent_of_their_mean_size": 45.5}, "r²SCAN-D4 against ωB97M-V": {"on_each_member's_sign": {"agree": 5, "disagree": 0}, "on_each_pair's_order": {"agree": 6, "disagree": 0, "too_close_to_tell": 4}, "mean_difference": 0.396, "mean_absolute_difference_as_percent_of_the_mean_size": 6.4, "mean_absolute_difference_in_changes_between_members_as_percent_of_their_mean_size": 48.9}, "B2GP-PLYP-D3(BJ) against ωB97M-V": {"on_each_member's_sign": {"agree": 5, "disagree": 0}, "on_each_pair's_order": {"agree": 7, "disagree": 0, "too_close_to_tell": 3}, "mean_difference": 0.118, "mean_absolute_difference_as_percent_of_the_mean_size": 1.9, "mean_absolute_difference_in_changes_between_members_as_percent_of_their_mean_size": 35.2}, "CCSD(T) against ωB97M-V": {"on_each_member's_sign": {"agree": 5, "disagree": 0}, "on_each_pair's_order": {"agree": 8, "disagree": 0, "too_close_to_tell": 2}, "mean_difference": 0.076, "mean_absolute_difference_as_percent_of_the_mean_size": 1.2, "mean_absolute_difference_in_changes_between_members_as_percent_of_their_mean_size": 22.7}}}, {"quantity": "the threshold at 0 K of dissociative attachment, with the electron on what remains, in eV", "methods_and_checks": ["A threshold is the least energy that an electron has to bring for the parts at rest, with no barrier or resonance calculated, and a negative one means that the step gives out energy. Single points in PySCF, in a triple-zeta basis with diffuse functions (quadruple zeta for CCSD(T)), on ωB97X-D3(BJ) structures, with a shared spin–orbit shift and, unless the value is vertical, zero-point energy. A member may never have been made. Each ion has the lowest form that any start reached. Other isomers weren't searched for, and may lie lower. Thresholds of attachment aren't checked against measurements."], "members": [{"member": "e⁻ + Ga(PH3) → Ga⁻ + PH3 (L = PH3, phosphine)", "note": "One determinant may give only part of the spin–orbit lowering of the free Ga⁻, so thresholds that produce it may be too high.", "ωB97M-V": -0.04, "PBE0-D3(BJ)": 0.0, "r²SCAN-D4": -0.04, "B2GP-PLYP-D3(BJ)": 0.08, "CCSD(T)": -0.1}, {"member": "e⁻ + Ga(AsH3) → Ga⁻ + AsH3 (L = AsH3, arsine)", "note": "One determinant may give only part of the spin–orbit lowering of the free Ga⁻, so thresholds that produce it may be too high.", "ωB97M-V": -0.09, "PBE0-D3(BJ)": -0.08, "r²SCAN-D4": -0.15, "B2GP-PLYP-D3(BJ)": 0.04, "CCSD(T)": -0.15}, {"member": "e⁻ + Ga(NH3) → Ga⁻ + NH3 (L = NH3, ammine)", "note": "One determinant may give only part of the spin–orbit lowering of the free Ga⁻, so thresholds that produce it may be too high.", "ωB97M-V": 0.14, "PBE0-D3(BJ)": 0.07, "r²SCAN-D4": 0.01, "B2GP-PLYP-D3(BJ)": 0.18, "CCSD(T)": 0.06}, {"member": "e⁻ + Ga(NMe3) → Ga⁻ + NMe3 (L = NMe3, trimethylamine)", "note": "One determinant may give only part of the spin–orbit lowering of the free Ga⁻, so thresholds that produce it may be too high.", "ωB97M-V": 0.26, "PBE0-D3(BJ)": 0.22, "r²SCAN-D4": 0.16, "B2GP-PLYP-D3(BJ)": 0.39, "CCSD(T)": 0.25}, {"member": "e⁻ + Ga(OH2) → Ga⁻ + H2O (L = OH2, aqua)", "note": "One determinant may give only part of the spin–orbit lowering of the free Ga⁻, so thresholds that produce it may be too high.", "ωB97M-V": 0.0, "PBE0-D3(BJ)": -0.12, "r²SCAN-D4": -0.18, "B2GP-PLYP-D3(BJ)": 0.02, "CCSD(T)": -0.1}], "agreement": {"margin": 0.05, "all methods": {"on_each_member's_sign": {"agree": 1, "disagree": 1, "too_close_to_tell": 3}, "on_each_pair's_order": {"agree": 6, "disagree": 0, "too_close_to_tell": 4}}, "PBE0-D3(BJ) against ωB97M-V": {"on_each_member's_sign": {"agree": 3, "disagree": 0, "too_close_to_tell": 2}, "on_each_pair's_order": {"agree": 7, "disagree": 0, "too_close_to_tell": 3}, "mean_difference": -0.036, "mean_absolute_difference_as_percent_of_the_mean_size": 52.8, "mean_absolute_difference_in_changes_between_members_as_percent_of_their_mean_size": 45.5}, "r²SCAN-D4 against ωB97M-V": {"on_each_member's_sign": {"agree": 2, "disagree": 0, "too_close_to_tell": 3}, "on_each_pair's_order": {"agree": 6, "disagree": 0, "too_close_to_tell": 4}, "mean_difference": -0.094, "mean_absolute_difference_as_percent_of_the_mean_size": 88.7, "mean_absolute_difference_in_changes_between_members_as_percent_of_their_mean_size": 48.9}, "B2GP-PLYP-D3(BJ) against ωB97M-V": {"on_each_member's_sign": {"agree": 2, "disagree": 0, "too_close_to_tell": 3}, "on_each_pair's_order": {"agree": 7, "disagree": 0, "too_close_to_tell": 3}, "mean_difference": 0.088, "mean_absolute_difference_as_percent_of_the_mean_size": 83.0, "mean_absolute_difference_in_changes_between_members_as_percent_of_their_mean_size": 35.2}, "CCSD(T) against ωB97M-V": {"on_each_member's_sign": {"agree": 3, "disagree": 0, "too_close_to_tell": 2}, "on_each_pair's_order": {"agree": 7, "disagree": 0, "too_close_to_tell": 3}, "mean_difference": -0.062, "mean_absolute_difference_as_percent_of_the_mean_size": 58.5, "mean_absolute_difference_in_changes_between_members_as_percent_of_their_mean_size": 22.7}}}]}